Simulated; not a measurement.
{"formula": "SrMn2As2", "space_group": "P-3m1", "property": "relaxed structure and ground state", "method": {"name": "B3LYP", "program": "dft", "in_general": "The crystal is relaxed with density functional theory in a plane-wave PAW code, using B3LYP, a hybrid functional that was fitted to molecules, with a fifth of exact exchange, with spin. DFT starts from a learned potential's guess (PET-MAD or PET-OMat) where that lies near the starting structure, and from the starting structure too where the guess goes far. A few collinear magnetic orders are tried wherever a moment survives, and the relaxation keeps the starting symmetry unless such an order lowers it. All this is at 0 K, for perfectly ordered crystals, without zero-point energy, spin–orbit coupling, a Hubbard U or long-range dispersion forces. Here r²SCAN relaxes each crystal first and searches its magnetic orders. B3LYP then relaxes it again on a coarser k-mesh, and its energy is corrected to the usual mesh by the change that r²SCAN shows between the two. In HSE06, where we tested it, that leaves an error of about 2 meV per atom in an insulator, and up to 20 in a metal. Where both functionals give a crystal no moments and a gap of over 0.15 eV, and r²SCAN shows that the coarser mesh displaces its structure, that is corrected in the same way."}, "structure": {"cell": {"a": 4.389, "c": 7.398}, "sites": [["Sr", "1a", 0, 0, 0], ["Mn", "2d", "1/3", "2/3", 0.3818], ["As", "2d", "1/3", "2/3", 0.7312]], "relaxed_in": "B3LYP", "starting_structure": "a calculated one from the Materials Project", "before_relaxation": {"space_group": "P-3m1", "cell": {"a": 4.076, "c": 7.351}, "sites": [["Sr", "1a", 0, 0, 0], ["Mn", "2d", "1/3", "2/3", 0.3877], ["As", "2d", "1/3", "2/3", 0.718]]}}, "values": {"volume_Å3_per_atom": 24.68, "density_g_per_cm3": 4.67, "formation_energy_eV_per_atom": -0.992, "band_gap_eV": 1.55, "least_direct_gap_eV": 2.2, "magnetic_order": "antiferromagnetic", "net_spin_moment_μB_per_formula_unit": 0.0, "largest_atomic_spin_moment_μB": 4.26}, "notes_on_the_results": {"notes": ["Relaxed SrMn₂As₂: space group P-3m1, 5 atoms in the primitive cell, 24.68 Å³ per atom, 4.67 g/cm³", "Neighbours: Sr has 6 As at 3.22 Å [SrAs₆ octahedron, angles 86 to 94°]. Mn has 4 As (1 at 2.58 and 3 at 2.67 Å) and 3 Mn at 3.08 Å [MnAs₄ tetrahedron]. As has 4 Mn (1 at 2.58 and 3 at 2.67 Å) and 3 Sr at 3.22 Å. The shortest Sr–Mn distance is 3.79 Å.", "Formation energy: −0.992 eV per atom, from fcc Sr (space group Fm-3m), antiferromagnetic δ-Mn (space group Im-3m, not its usual form) and grey As (space group R-3m).", "Magnetism: antiferromagnetic, with no net moment. Spins are opposed in all of the Mn–Mn pairs at 3.08 Å and in none at 4.39 Å. The spins form alternating (001) layers, 1.8 to 5.6 Å apart. The moments within atomic spheres, whose radii are about 0.4 of each atom's shortest bond and so grow with it, are Mn ±4.26 μB. r²SCAN searched the magnetic orders from ten collinear starts, and its best with opposed spins was then relaxed in B3LYP, as were parallel spins. In B3LYP it lies 228 meV per Mn below them. On B3LYP's own k-mesh, which can miss the band edges, the parallel state's gap is 0.72 eV, against this one's 1.61. In r²SCAN itself, the best order with opposed spins lies 305 meV per Mn below parallel spins. The parallel state has little or no gap there.", "r²SCAN had relaxed the crystal to 23.22 Å³ per atom.", "Band gap (B3LYP): 1.55 eV, indirect, from Γ to M. The least direct gap is 2.20 eV, at Γ. On this structure r²SCAN's gap is 0.61 eV, and its least direct gap is 1.34 eV."]}, "run_times": {"this_calculation": ["The learned potential PET-OMat, first guess at the structure, which DFT may not use (5 atoms): 8 s on 4 vCPUs (Intel Xeon).", "r²SCAN single point, 14 runs (spin-polarised): from 4 s (5 atoms, 75 k-points) to 12 s (5 atoms, 375 k-points) on 4 vCPUs (AMD EPYC), summing to 1.9 min.", "r²SCAN single point, 6 runs (spin-polarised, light settings): from 5 s (10 atoms, 160 k-points) to 13 s (10 atoms, 256 k-points) on 16 vCPUs, summing to 59 s.", "r²SCAN relaxation, 2 runs (5 atoms, spin-polarised): 5 s (375 k-points, 4 steps) and 6 s (405 k-points, 6 steps) on 16 vCPUs (AMD EPYC).", "r²SCAN relaxation (5 atoms, 196 k-points, spin-polarised, 6 steps): 12 s on 4 vCPUs (AMD EPYC).", "B3LYP single point, 3 runs (5 atoms, 75 k-points, spin-polarised): 12 to 30 s each on 16 vCPUs, summing to 56 s.", "B3LYP single point, 2 runs (5 atoms, 75 k-points, spin-polarised): 23 to 28 s each on 16 vCPUs (AMD EPYC).", "B3LYP relaxation, 2 runs (5 atoms, 75 k-points, spin-polarised, 5 steps): 65 s to 1.7 min each on 16 vCPUs (Intel Xeon).", "r²SCAN single point with band energies (5 atoms, 375 k-points, bands at 139 k-points, spin-polarised): 18 s on 16 vCPUs (AMD EPYC).", "r²SCAN single point with band energies, 2 runs (5 atoms, 375 k-points, spin-polarised): 11 s (bands at 19 k-points) and 11 s (bands at 11 k-points) on 4 vCPUs (AMD EPYC).", "B3LYP single point with band energies (5 atoms, 75 k-points, bands at 1 k-point, spin-polarised): 23 s on 16 vCPUs (AMD EPYC).", "Together these used 1.9 vCPU-hours."]}}